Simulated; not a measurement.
{"film": "amorphous In–Ga–Zn oxide (In:Ga:Zn = 2:1:1)", "defect": "one added H", "method": "Plane-wave PAW DFT in VASP 6.6.1, with the potentials In_d, Ga_d_GW, Zn, O and H, at 450 eV, in a periodic amorphous cell of about 72 metal atoms, made self-consistent at the one k-point (¼, ¼, ¼). Each run begins with a rough one in PBEsol, which in a charged cell gives a BRMIX warning, as it starts from neutral atoms. Every run is a single point at a structure that r²SCAN relaxed in our DFT code, in a cell that a learned potential had quenched. A defect's structure is a minimum from a search about one site. It needn't be the lowest there, nor its charge the stable one. The cell has one defect for about 100 O, and a uniform background cancels any charge. Its O are matched to the perfect film's by the least movement, which also names any vacant site, and a distance from the defect is from the nearest of that site and its H. r²SCAN and LAK are meta-GGAs, and HSE06 is a screened hybrid. A quadrupole coupling, as NMR sees it, is C_Q = eQV_zz/h, where V_zz is the largest principal value in size of the electric field gradient at the nucleus, with the atoms at rest and no spin. η is that tensor's asymmetry, from 0 to 1, and near 1 the sign of C_Q means little. Q is 2.85783 for ²H, −25.58 for ¹⁷O, 772 for ¹¹⁵In, 107 for ⁷¹Ga and 122 for ⁶⁷Zn, in mb (Pyykkö, Mol. Phys. 116, 1328, 2018), the last good to 8%. The cores are frozen, so their polarisation is left out. The atoms described are any H, any hydroxyl's O, the nearest metal to any H on metal and, where electrons are trapped, the nearby metal or pair of metals whose spheres gain most s electrons in r²SCAN. Beside an H, those must also match the metals that hold the electrons in our DFT code. If that leaves no O or no metal, the most changed one is added, which is that within 4 Å whose 1s level the defect moves most, up or down. In, Ga and Zn count as bonded to O within 2.65, 2.35 and 2.5 Å, and to H within 2.45, 2.2 and 2.25, and H to O within 1.3.", "film's_making": "The film is modelled by 8 cubic, periodic and stoichiometric cells of 171 atoms, with no surface and no hydrogen of their own. A learned potential cooled each from a melt, at 10 K/ps from 1,900 to 700 K, at no pressure. r²SCAN relaxed the cells to zero pressure, though a cube keeps a shear stress of about 1 GPa, and aged them: it put a vacancy (neutral, and +2) or a proton at each O, or a hydride beside each metal atom, relaxed, undid that and relaxed again, and kept any form that was over 0.04 eV lower with no O–O or metal–metal bond. A wider search can still find lower ones. A sputtered or ALD film isn't made so, and its structure may differ.", "known_errors": "Against PySCF's r²SCAN with all electrons in 11 small molecules, the gradients at In, Ga and Zn were on average 10 to 12% too small with the usual potentials, and 2 to 4% with semicore ones, which free the next s and p shells. With either they were about 4% too small at O, and 3% too large at H. In four cells of amorphous InGaZnO₄, semicore potentials raised In's by 10%, Ga's by 9% and Zn's by 4%. No value here is corrected for that. In five defects' cells with the usual potentials, a cutoff of 600 eV or four k-points moved an element's in r²SCAN by under 1% on average. No larger cell was tried, and no second code has repeated a film.", "lab_check": "Against seven measured couplings of Zn, Ga and O in crystalline oxides and hydroxides, r²SCAN's median miss was 20%, which misses our bar of 15%, LAK's 20% and HSE06's 18%. r²SCAN's were 20 to 26% too small at three Ga, 43% at the one Zn, and up to 17% too large at three O. With semicore potentials, which we tried afterwards, its median miss was 18%. We found none at In or H, or in a film.", "series": "Quadrupole couplings: added H atoms in amorphous In–Ga–Zn oxide (In:Ga:Zn = 2:1:1)", "cell": {"name": "cell 1, site 85", "atoms_with_no_defect": "In36 Ga18 Zn18 O99", "side_Å": 13.07, "film's_density_g/cm³": 6.1}, "charge": "−1", "hydrogen_is": "H on metal", "atoms_within_4_Å_of_the_defect_or_described_below,_by_their_numbers_in_this_cell,_xyz_in_Å": "H 171: 0.00 0.00 0.00; Zn 70: -0.33 -0.91 1.20; Ga 50: -1.04 1.67 -0.58; O 94: -0.21 0.83 -2.16; O 103: 2.40 0.24 -0.46; In 6: 1.44 -0.66 -2.07; O 92: -1.78 1.62 1.20; O 85: -2.58 0.36 -0.91; O 154: -0.08 -0.33 3.03; O 151: -0.04 -2.87 1.04; O 163: -0.11 -2.05 -2.28; O 89: 0.25 3.06 -0.17; In 1: -1.84 -0.61 -2.57; O 145: -2.21 -1.57 1.80; O 122: 2.32 1.23 2.19; Ga 51: 3.19 -1.29 0.32; In 27: -3.36 0.15 1.23; In 2: 1.95 2.93 1.06; Ga 49: 0.98 1.09 3.46; In 25: -0.35 -3.73 -0.98; O 161: 3.03 -2.11 -1.39", "about_this_form": ["This form came from a search for H on metal, which usually isn't the lowest at this charge: in r²SCAN a hydroxyl beside a metal–metal bond is often lower."], "nuclei": [{"nucleus": "²H of atom 171", "is": "an H on metal", "neighbours_(and_how_many_O_each_metal_has)": "Zn at 1.54 Å (3 O), Ga at 2.05 Å (5 O); nearest O at 2.33 and 2.46 Å", "C_Q_MHz": {"r²SCAN": 0.076, "LAK": 0.078, "HSE06": 0.076}, "η": {"r²SCAN": 0.27, "LAK": 0.27, "HSE06": 0.28}}, {"nucleus": "¹⁷O of atom 92", "is": "the most changed O within 4 Å", "neighbours_(and_how_many_O_each_metal_has)": "Ga at 1.92 Å (5 O), In at 2.05 Å (5 O), In at 2.16 Å (6 O)", "from_the_defect_Å": 2.69, "in_the_perfect_film": "Ga at 1.91 Å (5 O), In at 2.10 Å (5 O), In at 2.23 Å (6 O)", "moved_from_there_Å": 0.28, "in_the_perfect_film_in_r²SCAN": {"C_Q_MHz": 4.1, "η": 0.56}, "C_Q_MHz": {"r²SCAN": 4.94, "LAK": 4.58, "HSE06": 5.2}, "η": {"r²SCAN": 0.2, "LAK": 0.2, "HSE06": 0.22}}, {"nucleus": "⁶⁷Zn of atom 70", "is": "the nearest metal to an H on metal", "neighbours": "O at 1.94, 2.00 and 2.09 Å; H at 1.54 Å; nearest metal Ga at 3.03 Å", "from_the_defect_Å": 1.54, "in_the_perfect_film": "O at 1.94, 1.94, 2.03 and 2.11 Å; nearest metal Ga at 3.09 Å", "moved_from_there_Å": 0.22, "in_the_perfect_film_in_r²SCAN": {"C_Q_MHz": 31.2, "η": 0.4}, "C_Q_MHz": {"r²SCAN": 31.1, "LAK": 31.5, "HSE06": 31.9}, "η": {"r²SCAN": 0.78, "LAK": 0.78, "HSE06": 0.82}}], "other_atoms_within_4_Å": {"columns": "the atom (and its neighbours), its distance from the defect in Å, C_Q in MHz in the perfect film in r²SCAN, the same here in r²SCAN, LAK and HSE06, and η here in r²SCAN", "rows": ["Ga 50 (5 O and 1 H, was 5 O) 2.05 13.4 16.1 16.3 16.6 0.19", "O 94 (In2GaZn) 2.33 -2.80 -2.36 -2.27 -2.42 0.36", "O 103 (InGaZn) 2.46 4.90 3.92 3.75 4.03 0.35", "In 6 (5 O) 2.60 -140 -231 -229 -243 0.61", "O 85 (In3Ga) 2.75 -2.65 -2.55 2.39 -2.73 0.94", "O 154 (InGaZn) 3.05 3.75 3.91 3.61 4.10 0.77", "O 151 (In2GaZn) 3.06 -2.97 -2.41 -2.24 -2.59 0.40", "O 163 (In4) 3.07 -1.84 2.40 2.15 2.58 0.89", "O 89 (InGaZn) 3.08 -2.39 -2.31 -2.12 -2.51 0.96", "In 1 (5 O) 3.21 -274 -252 -248 -268 0.58", "O 145 (In2GaZn) 3.26 -3.56 -3.96 -3.77 -4.11 0.68", "O 122 (In2Ga) 3.42 4.72 4.79 4.42 5.03 0.34", "Ga 51 (4 O) 3.46 16.2 34.5 34.4 35.5 0.05", "In 27 (6 O) 3.58 204 210 206 221 0.96", "In 2 (5 O) 3.67 172 164 163 173 0.98", "Ga 49 (4 O) 3.76 19.6 18.7 18.7 19.7 0.35", "In 25 (5 O) 3.87 -201 -174 -173 -183 0.40", "O 161 (In2GaZn) 3.95 1.68 0.93 -0.94 -0.95 0.99"]}, "run_times": ["r²SCAN ground state, with core levels and field gradients, in VASP, 2 runs (171 to 172 atoms): 657 to 697 s each on 16 vCPUs (AMD EPYC).", "LAK ground state, with core levels and field gradients, in VASP (172 atoms): 980 s on 16 vCPUs (Intel Xeon).", "HSE06 ground state, with core levels and field gradients, in VASP (172 atoms): 3,554 s on 16 vCPUs (AMD EPYC)."]}